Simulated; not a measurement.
{"formula": "Ru2PdGa4", "space_group": "I4/mmm", "property": "relaxed structure and formation energy", "method": {"name": "r²SCAN", "program": "dft", "known_error": "On alloys and other crystals with few anions or none in our tests, it missed measured formation enthalpies by 0.05 eV per atom and volumes by 1.5% on average. Its competing phases and elements may have used any of our builds. Put on one zero, their energies agreed within 0.13 meV per atom in nine of ten, but about one magnetic run in fifty ended in another state."}, "notes": ["A learned potential took the relaxation's first steps, and DFT finished it. No distortion of lower symmetry was looked for, except any that an order of spins or orbitals brings, so the crystal may be unstable against one.", "The hull is built from a list of measured and predicted phases of these elements, in the same method. Most of those were relaxed by a learned potential and then loosely by DFT, which in a few left the potential's cell as it was.", "In our tests the cohesive energies of 22 transition metals missed by 0.4 eV per atom on average, and a compound carries its elements' errors in proportion.", "The states at the Fermi level are averaged over about 0.1 eV.", "The formation energy is relative to hcp Ru, fcc Pd (ferromagnetic in r²SCAN, unlike the real metal; the moments lower that metal by about 10 meV per Pd atom) and α-Ga.", "Our list of phases has no other structure of this formula, so none was compared."], "values": {"formation_energy_eV_per_atom": -0.409, "energy_above_hull_meV_per_atom": 85, "cohesive_energy_eV_per_atom": 4.42, "band_gap_eV": 0.0, "states_at_fermi_level_per_eV_per_atom": 0.4, "unenhanced_sommerfeld_coefficient_mJ_per_K2_per_mol_of_atoms": 0.94, "density_g_per_cm3": 9.21, "volume_Å3_per_atom": 15.13, "magnetic_order": "none", "dimensions_of_bonding": 3, "is_polar": false, "nearest_neighbours_Å": {"Pd–Ga": 2.58, "Ru–Ga": 2.58}, "neighbours": {"Ru": "8 Ga at 2.58 Å, 2 Ru at 2.96 Å and 2 Pd at 2.99 Å [distorted cuboctahedron]", "Pd": "8 Ga at 2.58 Å and 4 Ru at 2.99 Å [distorted cuboctahedron]", "Ga": "4 Ru at 2.58 Å, 2 Pd at 2.58 Å and 6 Ga (2 at 2.96 and 4 at 2.99 Å)"}, "lowest_mixture_of_other_formulas": [{"formula": "RuGa2", "space_group": "Fddd", "share_of_atoms": 0.429, "formation_energy_eV_per_atom": -0.439, "structure_is_from": "the Materials Project"}, {"formula": "Ru2PdGa3", "space_group": "Cmmm", "share_of_atoms": 0.429, "formation_energy_eV_per_atom": -0.494, "structure_is_by_analogy": true}, {"formula": "PdGa", "space_group": "P2_13", "share_of_atoms": 0.143, "formation_energy_eV_per_atom": -0.656, "structure_is_from": "the Materials Project"}], "energy_above_that_mixture_meV_per_atom": 85}, "structure": {"cell": {"a": 5.98, "c": 5.924}, "sites": [["Ru", "4c", 0, 0.5, 0], ["Pd", "2a", 0, 0, 0], ["Ga", "8f", 0.25, 0.25, 0.25]], "relaxed_in": "r²SCAN", "before_relaxation": {"source": "a calculated one from the Alexandria database", "space_group": "I4/mmm", "cell": {"a": 6.055, "c": 5.972}, "sites": [["Ru", "4c", 0, 0.5, 0], ["Pd", "2a", 0, 0, 0], ["Ga", "8f", 0.25, 0.25, 0.25]]}}, "notes_on_the_results": {"notes": ["No lower state came from starting with parallel or opposed spins."]}, "run_times": {"relaxation_and_ground_state": ["The learned potential PET-MAD, first guess at the structure, which DFT may not use (7 atoms): 11 s on 4 vCPUs (Intel Xeon).", "r²SCAN single point, 12 runs: from 8 s (7 atoms, 288 k-points, light settings) to 40 s (14 atoms, 144 k-points, spin-polarised, light settings) on 4 vCPUs (Intel Xeon), summing to 4.2 min.", "r²SCAN relaxation (7 atoms, 7×7×7 k-mesh, 5 steps): 21 s on 4 vCPUs (Intel Xeon).", "r²SCAN relaxation (7 atoms, 864 k-points, 5 steps): 9 s on 16 vCPUs (Intel Xeon).", "r²SCAN single point with band energies (7 atoms, 8×8×8 k-mesh, bands at 197 k-points): 25 s on 4 vCPUs (Intel Xeon).", "Together these used 23 vCPU-minutes."]}}